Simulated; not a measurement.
{"material": "Y on Si(001)", "family": "semiconductors under one contact", "design": {"semiconductor": "Si", "face": "(001)", "contact": "Y"}, "name": "Y on Si(001)", "semiconductor": "Si", "semiconductor_face": "(001)", "contact": "Y", "contact_structure": "hcp", "contact_space_group": "P6_3/mmc", "spin": "none, so any magnetic order is left out", "terminating_element": null, "segregated_element": null, "method": "Periodic cells of alternating semiconductor and contact, each with two interfaces and its own orientation of the contact, which takes the strain. The learned potential PET-MAD chose each cell's endings and arrangement. Our DFT code then relaxed all but the semiconductor's middle in r²SCAN (PAW, 480 eV). A barrier joins r²SCAN's Fermi level to the bulk's HSE06 band edges through the electrostatic potential in that middle, with spin–orbit coupling in the valence edge. It and the interface energy are means of the cell's two interfaces. The interface energy is against the bulk semiconductor and the strained contact, whose strain energy is the learned potential's, at the chemical potentials given, and against the pure element for any added atoms. A relaxation has settled once its forces are under 0.12 eV/Å and the next step promises under 0.03 eV, or once they are under 0.35 eV/Å and two steps have gained under 0.03 eV.", "check_against_measurements": {"summary": "The calculated electron barriers were compared with 84 published values, for cleanly laid metals and a few silicides on 16 semiconductors, and their difference between two semiconductors under one contact was 0.42 eV off (root mean square), or 0.38 eV without two partly finished cases. Diamond, SiC, GaN and ZnO were then set aside, as their barriers had been 0.6 to 1.2 eV off in separate checks of changing the contact, and on the other eleven it was 0.30 eV off, against 0.58 eV for predicting none, with barriers that were 0.16 eV too low on average, and nearly 0.4 eV on ZnS, ZnTe and CdTe. The difference between two contacts on one III–V crystal was worse than predicting none, and so was that between two nitrides or other such compounds on Si or Ge. On Ge, counting a later comparison, six of the seven contacts that were calculated under 0.35 eV measure 0.49 to 0.60. The ordered alloys, InAs, GaSb, AlSb, AlP, BP, BAs, BeTe, CdSe, the polar faces of CdS, compound contacts on any of these but Si and Ge, hole barriers, interface energies and the effect of changing the face are unchecked.", "properties": {"electron barrier": {"bar": "missed, with an error in a change of 0.42 eV, against a bar of 0.40 and 1.50 for predicting no change, once two partly finished cases are counted", "least_change_taken_as_resolved": "0.45 eV"}}, "failed": {"a barrier's change between two contacts on one III–V crystal": "an error in a change of 0.22 eV, against a bar of 0.40 and 0.17 for predicting no change", "a barrier's change between two nitrides or other such compounds on Si or Ge": "an error in a change of 0.36 eV, against a bar of 0.40 and 0.26 for predicting no change"}}, "notes": ["every interface is clean and at 0 K; the search lets the outer 3 to 4 Å of each crystal mix, which for a reactive metal can take up most or all of the contact, as that may be only 11 Å thick", "the search is short and can miss the lowest arrangement, and the barriers have no image lowering or band bending", "VASP supplied the band edges' small steps from the k-mesh to the true extrema, and the spin–orbit shift", "the k-mesh is shifted to leave out the zone's centre, so states at a band's very edge aren't sampled; a negative barrier means that the Fermi level lies in the band, and its size is rough"], "caution": "Some of these results are doubtful; see the notes after them.", "electron_barrier_eV": 0.12, "hole_barrier_eV": 0.99, "hse06_band_gap_eV": 1.12, "interface_energy_J_per_m2": -2.05, "values_are": "means over the cells", "cells_without_a_result": 0, "barrier_standard_error_eV": 0.1, "barrier_standard_error_is": "from the 0.14 eV by which such a contact's cells usually scatter", "chemical_potentials_against_the_elements_eV": {"Si": 0.0, "Y": 0.0}, "cells": [{"contact_face": "(10-10)", "contact_strains_percent": [4.4, 1.3], "area_angstrom2": 88.8, "formula": "Si109Y35", "electron_barrier_eV": 0.03, "hole_barrier_eV": 1.09, "interface_energy_J_per_m2": -2.02, "k_mesh": [4, 2, 1], "largest_force_eV_per_angstrom": 0.055, "relaxation_settled": true, "thickest_mixed_layer_angstrom": 5.4, "contact_atoms": 35, "contact_atoms_over_3.6_angstrom_from_the_semiconductors": 2, "structure_from_the_learned_potential": {"lattice_angstrom": [[7.693, 0.0, 0.0], [0.0, 11.539, 0.0], [-2.047, -0.708, 35.588]], "species": ["Y", "Y", "Y", "Y", "Y", "Y", "Y", "Y", "Si", "Si", "Si", "Si", "Si", "Si", "Y", "Y", "Y", "Y", "Y", "Y", "Si", "Si", "Si", "Si", "Si", "Si", "Si", "Si", "Si", "Si", "Si", "Si", "Si", "Si", "Si", "Si", "Si", "Si", "Si", "Si", "Si", "Si", "Si", "Si", "Si", "Si", "Si", "Si", "Si", "Si", "Si", "Si", "Si", "Si", "Si", "Si", "Si", "Si", "Si", "Si", "Si", "Si", "Si", "Si", "Si", "Si", "Si", "Si", "Si", "Si", "Si", "Si", "Si", "Si", "Si", "Si", "Si", "Si", "Si", "Si", "Si", "Si", "Si", "Si", "Si", "Si", "Si", "Si", "Si", "Si", "Si", "Si", "Si", "Si", "Si", "Si", "Si", "Si", "Si", "Si", "Si", "Si", "Si", "Si", "Si", "Si", "Si", "Si", "Si", "Si", "Si", "Si", "Si", "Si", "Si", "Si", "Y", "Y", "Y", "Y", "Y", "Y", "Si", "Si", "Si", "Y", "Si", "Y", "Y", "Si", "Y", "Y", "Y", "Si", "Y", "Si", "Y", "Y", "Y", "Y", "Y", "Y", "Y", "Y"], "cartesian_positions_angstrom": [[3.717, 10.583, -15.086], [7.728, 10.718, -14.921], [7.709, 4.68, -14.932], [3.861, 4.806, -15.059], [2.007, 1.965, -14.789], [5.718, 1.904, -14.973], [5.737, 7.72, -14.039], [1.953, 7.67, -14.068], [7.67, 1.918, -12.871], [3.891, 1.94, -12.764], [3.835, 9.26, -12.43], [7.707, 9.228, -12.411], [7.697, 6.171, -12.418], [3.853, 6.144, -12.418], [1.925, 11.448, -11.787], [5.776, 11.417, -11.798], [5.786, 3.973, -11.789], [1.925, 3.963, -11.787], [1.933, 7.697, -10.7], [5.772, 7.699, -10.698], [7.688, 1.929, -10.458], [3.866, 1.927, -10.41], [3.85, 9.838, -10.138], [7.701, 9.833, -10.129], [7.702, 5.568, -10.131], [3.855, 5.553, -10.133], [5.79, 1.925, -9.021], [1.916, 1.925, -9.037], [5.776, 9.752, -8.756], [1.93, 9.753, -8.756], [1.931, 5.64, -8.755], [5.779, 5.641, -8.754], [5.772, 7.696, -7.506], [1.932, 7.696, -7.505], [1.923, 0.122, -7.466], [1.921, 3.729, -7.467], [5.771, 0.118, -7.46], [5.77, 3.733, -7.461], [3.845, 0.03, -6.114], [3.845, 3.818, -6.115], [3.851, 7.693, -6.138], [0.002, 0.028, -6.113], [0.001, 3.82, -6.114], [0.005, 7.694, -6.143], [3.846, 1.923, -4.76], [3.846, 5.77, -4.76], [3.846, 9.616, -4.76], [0.0, 1.923, -4.76], [0.0, 5.77, -4.76], [0.0, 9.616, -4.76], [5.77, 9.616, -3.4], [5.77, 1.923, -3.4], [5.77, 5.77, -3.4], [1.923, 9.616, -3.4], [1.923, 1.923, -3.4], [1.923, 5.77, -3.4], [5.77, 11.539, -2.04], [5.77, 3.846, -2.04], [5.77, 7.693, -2.04], [1.923, 11.539, -2.04], [1.923, 3.846, -2.04], [1.923, 7.693, -2.04], [0.0, 7.693, -0.68], [0.0, 0.0, -0.68], [0.0, 3.846, -0.68], [3.846, 7.693, -0.68], [3.846, 0.0, -0.68], [3.846, 3.846, -0.68], [0.0, 9.616, 0.68], [0.0, 1.923, 0.68], [0.0, 5.77, 0.68], [3.846, 9.616, 0.68], [3.846, 1.923, 0.68], [3.846, 5.77, 0.68], [1.923, 5.77, 2.04], [1.923, 9.616, 2.04], [1.923, 1.923, 2.04], [5.77, 5.77, 2.04], [5.77, 9.616, 2.04], [5.77, 1.923, 2.04], [1.923, 7.693, 3.4], [1.923, 11.539, 3.4], [1.923, 3.846, 3.4], [5.77, 7.693, 3.4], [5.77, 11.539, 3.4], [5.77, 3.846, 3.4], [3.846, 3.846, 4.76], [3.846, 7.693, 4.76], [3.846, 0.0, 4.76], [0.0, 3.846, 4.76], [0.0, 7.693, 4.76], [0.0, 0.0, 4.76], [3.839, 5.767, 6.151], [3.83, 9.624, 6.119], [3.827, 1.918, 6.104], [7.709, 5.75, 6.138], [7.69, 9.633, 6.103], [7.713, 1.923, 6.118], [5.76, 1.893, 7.424], [5.77, 9.681, 7.457], [5.784, 5.728, 7.505], [1.9, 9.645, 7.449], [1.934, 1.896, 7.49], [1.921, 5.737, 7.522], [5.84, 7.751, 8.738], [1.894, 7.732, 8.767], [5.7, 3.721, 8.846], [2.012, 3.776, 8.895], [5.703, 0.053, 8.869], [1.96, -0.013, 8.875], [3.823, 7.71, 10.083], [7.702, 3.677, 10.186], [0.024, 0.007, 10.224], [0.138, 7.801, 10.358], [3.864, 3.756, 10.438], [3.778, 0.01, 10.342], [5.864, 5.808, 10.731], [5.756, 9.579, 10.995], [1.946, 5.756, 11.19], [5.723, 1.83, 11.47], [2.192, 9.441, 11.835], [1.841, 1.894, 11.663], [7.468, 4.113, 12.588], [4.72, 7.67, 12.879], [7.477, 11.282, 12.603], [4.661, 4.669, 13.412], [2.646, 6.861, 13.779], [7.505, 7.442, 13.566], [5.014, 10.478, 14.326], [3.768, 1.84, 13.81], [1.813, 3.992, 14.764], [6.475, 2.205, 14.877], [1.542, -0.012, 14.806], [2.24, 8.743, 15.247], [4.8, 7.046, 15.812], [3.861, 1.184, 16.078], [3.6, 9.979, 17.547], [4.024, 3.924, 17.462], [-0.179, 9.453, 17.116], [-0.353, 4.472, 17.494], [1.611, 1.505, 17.829], [1.982, 6.918, 18.151], [5.93, 1.023, 17.975], [5.583, 7.044, 18.821]]}, "structure_relaxed_in_r2scan": {"lattice_angstrom": [[7.693, 0.0, 0.0], [0.0, 11.539, 0.0], [-2.064, -0.658, 35.659]], "species": ["Y", "Y", "Y", "Y", "Y", "Y", "Y", "Y", "Si", "Si", "Si", "Si", "Si", "Si", "Y", "Y", "Y", "Y", "Y", "Y", "Si", "Si", "Si", "Si", "Si", "Si", "Si", "Si", "Si", "Si", "Si", "Si", "Si", "Si", "Si", "Si", "Si", "Si", "Si", "Si", "Si", "Si", "Si", "Si", "Si", "Si", "Si", "Si", "Si", "Si", "Si", "Si", "Si", "Si", "Si", "Si", "Si", "Si", "Si", "Si", "Si", "Si", "Si", "Si", "Si", "Si", "Si", "Si", "Si", "Si", "Si", "Si", "Si", "Si", "Si", "Si", "Si", "Si", "Si", "Si", "Si", "Si", "Si", "Si", "Si", "Si", "Si", "Si", "Si", "Si", "Si", "Si", "Si", "Si", "Si", "Si", "Si", "Si", "Si", "Si", "Si", "Si", "Si", "Si", "Si", "Si", "Si", "Si", "Si", "Si", "Si", "Si", "Si", "Si", "Si", "Si", "Y", "Y", "Y", "Y", "Y", "Y", "Si", "Si", "Si", "Y", "Si", "Y", "Y", "Si", "Y", "Y", "Y", "Si", "Y", "Si", "Y", "Y", "Y", "Y", "Y", "Y", "Y", "Y"], "cartesian_positions_angstrom": [[3.735, 10.569, -15.117], [7.726, 10.639, -15.014], [7.695, 4.724, -14.972], [3.854, 4.786, -15.072], [1.959, 1.96, -14.864], [5.768, 1.885, -14.972], [5.728, 7.714, -14.094], [1.967, 7.664, -14.124], [7.68, 1.932, -12.858], [3.877, 1.935, -12.819], [3.837, 9.198, -12.453], [7.704, 9.133, -12.458], [7.693, 6.256, -12.452], [3.848, 6.198, -12.443], [1.918, 11.408, -11.898], [5.776, 11.388, -11.899], [5.779, 3.989, -11.862], [1.915, 3.983, -11.869], [1.936, 7.698, -10.693], [5.758, 7.701, -10.69], [7.684, 1.914, -10.483], [3.851, 1.917, -10.468], [3.844, 9.864, -10.178], [7.694, 9.847, -10.184], [7.694, 5.552, -10.174], [3.846, 5.535, -10.173], [5.773, 1.927, -9.059], [1.917, 1.927, -9.07], [5.771, 9.757, -8.77], [1.921, 9.757, -8.77], [1.921, 5.643, -8.763], [5.772, 5.639, -8.766], [5.768, 7.699, -7.503], [1.925, 7.699, -7.5], [1.921, 0.129, -7.481], [1.921, 3.726, -7.481], [5.77, 0.127, -7.476], [5.77, 3.726, -7.476], [3.845, 0.025, -6.12], [3.844, 3.822, -6.119], [3.847, 7.694, -6.14], [-0.0, 0.026, -6.119], [-0.0, 3.822, -6.118], [-0.001, 7.694, -6.143], [3.846, 1.923, -4.76], [3.846, 5.77, -4.76], [3.846, 9.616, -4.76], [0.0, 1.923, -4.76], [0.0, 5.77, -4.76], [0.0, 9.616, -4.76], [5.77, 9.616, -3.4], [5.77, 1.923, -3.4], [5.77, 5.77, -3.4], [1.923, 9.616, -3.4], [1.923, 1.923, -3.4], [1.923, 5.77, -3.4], [5.77, 11.539, -2.04], [5.77, 3.846, -2.04], [5.77, 7.693, -2.04], [1.923, 11.539, -2.04], [1.923, 3.846, -2.04], [1.923, 7.693, -2.04], [0.0, 7.693, -0.68], [0.0, 0.0, -0.68], [0.0, 3.846, -0.68], [3.846, 7.693, -0.68], [3.846, 0.0, -0.68], [3.846, 3.846, -0.68], [0.0, 9.616, 0.68], [0.0, 1.923, 0.68], [0.0, 5.77, 0.68], [3.846, 9.616, 0.68], [3.846, 1.923, 0.68], [3.846, 5.77, 0.68], [1.923, 5.77, 2.04], [1.923, 9.616, 2.04], [1.923, 1.923, 2.04], [5.77, 5.77, 2.04], [5.77, 9.616, 2.04], [5.77, 1.923, 2.04], [1.923, 7.693, 3.4], [1.923, 11.539, 3.4], [1.923, 3.846, 3.4], [5.77, 7.693, 3.4], [5.77, 11.539, 3.4], [5.77, 3.846, 3.4], [3.846, 3.846, 4.76], [3.846, 7.693, 4.76], [3.846, 0.0, 4.76], [0.0, 3.846, 4.76], [0.0, 7.693, 4.76], [0.0, 0.0, 4.76], [3.844, 5.766, 6.151], [3.83, 9.625, 6.125], [3.828, 1.917, 6.108], [7.718, 5.751, 6.138], [7.698, 9.633, 6.106], [7.727, 1.924, 6.124], [5.769, 1.91, 7.43], [5.775, 9.689, 7.459], [5.795, 5.736, 7.492], [1.904, 9.631, 7.473], [1.943, 1.903, 7.514], [1.927, 5.738, 7.534], [5.822, 7.75, 8.716], [1.876, 7.721, 8.809], [5.718, 3.742, 8.848], [2.009, 3.782, 8.924], [5.71, 0.072, 8.876], [1.942, -0.018, 8.889], [3.821, 7.729, 10.084], [7.712, 3.688, 10.21], [0.016, 0.008, 10.266], [0.192, 7.816, 10.464], [3.871, 3.779, 10.476], [3.778, 0.013, 10.348], [5.882, 5.834, 10.712], [5.752, 9.564, 10.929], [1.953, 5.764, 11.276], [5.759, 1.843, 11.438], [2.204, 9.471, 11.878], [1.832, 1.895, 11.659], [7.429, 4.168, 12.618], [4.649, 7.625, 12.802], [7.421, 11.219, 12.647], [4.644, 4.634, 13.384], [2.633, 6.85, 13.839], [7.484, 7.467, 13.466], [4.946, 10.511, 14.254], [3.746, 1.814, 13.801], [1.792, 4.024, 14.721], [6.449, 2.148, 14.838], [1.519, 0.029, 14.824], [2.237, 8.781, 15.262], [4.766, 7.043, 15.802], [3.855, 1.212, 16.071], [3.622, 9.95, 17.571], [3.944, 3.93, 17.542], [-0.154, 9.514, 17.163], [-0.328, 4.332, 17.574], [1.66, 1.411, 17.926], [1.914, 6.946, 18.217], [5.89, 1.009, 17.989], [5.605, 7.034, 18.835]]}}, {"contact_face": "(10-10)", "contact_strains_percent": [-1.6, -4.5], "area_angstrom2": 59.2, "formula": "Si80Y29", "electron_barrier_eV": 0.22, "hole_barrier_eV": 0.9, "interface_energy_J_per_m2": -2.08, "k_mesh": [6, 4, 1], "largest_force_eV_per_angstrom": 0.098, "relaxation_settled": true, "thickest_mixed_layer_angstrom": 5.7, "contact_atoms": 29, "contact_atoms_over_3.6_angstrom_from_the_semiconductors": 5, "structure_from_the_learned_potential": {"lattice_angstrom": [[3.846, 3.846, 0.0], [-7.693, 7.693, 0.0], [-1.097, -2.345, 40.53]], "species": ["Y", "Y", "Y", "Si", "Si", "Y", "Y", "Si", "Si", "Y", "Y", "Y", "Si", "Si", "Si", "Y", "Y", "Si", "Si", "Si", "Si", "Si", "Si", "Si", "Si", "Si", "Si", "Si", "Si", "Si", "Si", "Si", "Si", "Si", "Si", "Si", "Si", "Si", "Si", "Si", "Si", "Si", "Si", "Si", "Si", "Si", "Si", "Si", "Si", "Si", "Si", "Si", "Si", "Si", "Si", "Si", "Si", "Si", "Si", "Si", "Si", "Si", "Si", "Si", "Si", "Si", "Si", "Si", "Si", "Si", "Si", "Si", "Si", "Si", "Si", "Si", "Si", "Si", "Si", "Si", "Si", "Si", "Y", "Si", "Si", "Y", "Y", "Si", "Si", "Y", "Y", "Si", "Si", "Si", "Y", "Y", "Si", "Y", "Y", "Y", "Y", "Y", "Y", "Y", "Y", "Y", "Y", "Y", "Y"], "cartesian_positions_angstrom": [[0.256, 6.238, -17.923], [-2.424, 8.788, -17.182], [2.521, 3.699, -16.605], [-3.677, 4.232, -15.723], [-1.931, 2.513, -15.494], [-1.005, 5.329, -15.118], [-4.428, 6.962, -14.966], [-1.799, 8.099, -14.352], [1.598, 4.577, -13.779], [-3.806, 10.145, -13.406], [0.236, 2.07, -13.364], [-3.008, 3.568, -12.846], [-4.97, 5.599, -12.423], [-5.276, 7.973, -12.412], [-0.476, 4.852, -12.345], [-2.537, 7.016, -11.757], [1.862, 4.035, -10.909], [-6.942, 7.736, -10.899], [-3.852, 9.386, -10.357], [-0.042, 2.137, -10.218], [-3.947, 4.973, -10.22], [-0.054, 6.262, -10.172], [-2.002, 5.809, -8.89], [-1.969, 9.5, -8.899], [-5.767, 9.554, -8.866], [-1.946, 2.026, -8.774], [-5.733, 7.62, -7.526], [1.949, 3.844, -7.507], [-1.912, 3.931, -7.463], [-1.975, 7.667, -7.441], [0.032, -0.002, -6.148], [0.026, 3.853, -6.127], [-0.014, 7.698, -6.121], [-3.871, 7.685, -6.097], [0.0, 1.923, -4.76], [0.0, 5.77, -4.76], [-3.846, 5.77, -4.76], [-3.846, 9.616, -4.76], [-5.77, 5.77, -3.4], [1.923, 1.923, -3.4], [-1.923, 1.923, -3.4], [-1.923, 5.77, -3.4], [-5.77, 7.693, -2.04], [1.923, 3.846, -2.04], [-1.923, 3.846, -2.04], [-1.923, 7.693, -2.04], [0.0, 7.693, -0.68], [-3.846, 7.693, -0.68], [0.0, 0.0, -0.68], [0.0, 3.846, -0.68], [-3.846, 5.77, 0.68], [-3.846, 9.616, 0.68], [0.0, 1.923, 0.68], [0.0, 5.77, 0.68], [-1.923, 1.923, 2.04], [-1.923, 5.77, 2.04], [-1.923, 9.616, 2.04], [-5.77, 9.616, 2.04], [-1.923, 3.846, 3.4], [-1.923, 7.693, 3.4], [-5.77, 7.693, 3.4], [1.923, 3.846, 3.4], [0.0, 0.0, 4.76], [0.0, 3.846, 4.76], [-3.846, 3.846, 4.76], [-3.846, 7.693, 4.76], [-0.032, 1.92, 6.115], [-0.018, 5.775, 6.147], [-3.811, 5.767, 6.111], [-3.84, 9.614, 6.115], [1.9, 1.916, 7.429], [-5.72, 5.806, 7.434], [1.9, 5.736, 7.506], [-1.935, 5.791, 7.543], [-5.709, 7.706, 8.803], [1.894, 3.782, 8.838], [-1.958, 3.804, 8.874], [-1.962, 7.81, 8.875], [-3.82, 11.213, 10.071], [0.008, 3.618, 10.242], [-3.89, 8.088, 10.293], [-3.868, 3.926, 10.34], [-2.038, 5.88, 10.986], [0.654, 5.676, 11.26], [0.304, 1.416, 11.575], [-5.482, 6.23, 11.797], [-4.822, 9.856, 12.665], [2.2, 5.204, 12.883], [-2.734, 7.456, 13.18], [-0.113, 3.681, 13.326], [-3.517, 3.854, 13.598], [-6.919, 8.012, 13.898], [-4.692, 7.438, 14.522], [-1.519, 5.898, 14.708], [-2.655, 9.298, 15.482], [2.129, 4.773, 15.717], [-0.358, 7.066, 16.603], [-6.067, 9.006, 16.605], [-1.145, 4.004, 16.88], [-3.507, 6.245, 16.899], [-4.164, 10.902, 18.76], [0.885, 5.811, 19.112], [-1.687, 8.349, 19.044], [0.37, 2.495, 19.873], [-2.402, 5.244, 20.102], [-4.898, 7.754, 20.105], [2.285, 4.412, 22.222], [-0.391, 7.143, 22.233], [-2.952, 9.661, 22.19]]}, "structure_relaxed_in_r2scan": {"lattice_angstrom": [[3.846, 3.846, 0.0], [-7.693, 7.693, 0.0], [-1.058, -2.341, 40.482]], "species": ["Y", "Y", "Y", "Si", "Si", "Y", "Y", "Si", "Si", "Y", "Y", "Y", "Si", "Si", "Si", "Y", "Y", "Si", "Si", "Si", "Si", "Si", "Si", "Si", "Si", "Si", "Si", "Si", "Si", "Si", "Si", "Si", "Si", "Si", "Si", "Si", "Si", "Si", "Si", "Si", "Si", "Si", "Si", "Si", "Si", "Si", "Si", "Si", "Si", "Si", "Si", "Si", "Si", "Si", "Si", "Si", "Si", "Si", "Si", "Si", "Si", "Si", "Si", "Si", "Si", "Si", "Si", "Si", "Si", "Si", "Si", "Si", "Si", "Si", "Si", "Si", "Si", "Si", "Si", "Si", "Si", "Si", "Y", "Si", "Si", "Y", "Y", "Si", "Si", "Y", "Y", "Si", "Si", "Si", "Y", "Y", "Si", "Y", "Y", "Y", "Y", "Y", "Y", "Y", "Y", "Y", "Y", "Y", "Y"], "cartesian_positions_angstrom": [[0.221, 6.244, -17.888], [-2.425, 8.715, -17.114], [2.406, 3.7, -16.569], [-3.67, 4.242, -15.675], [-1.892, 2.546, -15.476], [-1.01, 5.356, -15.077], [-4.44, 6.94, -14.885], [-1.815, 8.08, -14.297], [1.603, 4.624, -13.72], [-3.813, 10.132, -13.384], [0.239, 2.091, -13.347], [-2.995, 3.606, -12.813], [-4.999, 5.588, -12.409], [-5.29, 7.995, -12.365], [-0.454, 4.888, -12.311], [-2.567, 6.993, -11.706], [1.839, 3.991, -10.859], [-6.935, 7.663, -10.848], [-3.869, 9.32, -10.38], [-0.037, 2.054, -10.203], [-3.964, 4.896, -10.232], [-0.07, 6.253, -10.163], [-2.025, 5.835, -8.901], [-1.974, 9.502, -8.914], [-5.746, 9.531, -8.857], [-1.944, 2.028, -8.775], [-5.724, 7.604, -7.511], [1.939, 3.832, -7.511], [-1.926, 3.946, -7.469], [-1.969, 7.681, -7.44], [0.027, -0.003, -6.149], [0.017, 3.852, -6.131], [-0.021, 7.704, -6.119], [-3.861, 7.683, -6.092], [0.0, 1.923, -4.76], [0.0, 5.77, -4.76], [-3.846, 5.77, -4.76], [-3.846, 9.616, -4.76], [-5.77, 5.77, -3.4], [1.923, 1.923, -3.4], [-1.923, 1.923, -3.4], [-1.923, 5.77, -3.4], [-5.77, 7.693, -2.04], [1.923, 3.846, -2.04], [-1.923, 3.846, -2.04], [-1.923, 7.693, -2.04], [0.0, 7.693, -0.68], [-3.846, 7.693, -0.68], [0.0, 0.0, -0.68], [0.0, 3.846, -0.68], [-3.846, 5.77, 0.68], [-3.846, 9.616, 0.68], [0.0, 1.923, 0.68], [0.0, 5.77, 0.68], [-1.923, 1.923, 2.04], [-1.923, 5.77, 2.04], [-1.923, 9.616, 2.04], [-5.77, 9.616, 2.04], [-1.923, 3.846, 3.4], [-1.923, 7.693, 3.4], [-5.77, 7.693, 3.4], [1.923, 3.846, 3.4], [0.0, 0.0, 4.76], [0.0, 3.846, 4.76], [-3.846, 3.846, 4.76], [-3.846, 7.693, 4.76], [-0.01, 1.926, 6.119], [-0.006, 5.777, 6.134], [-3.828, 5.772, 6.105], [-3.845, 9.611, 6.126], [1.91, 1.918, 7.467], [-5.732, 5.834, 7.454], [1.915, 5.742, 7.49], [-1.939, 5.817, 7.497], [-5.754, 7.711, 8.854], [1.924, 3.808, 8.847], [-1.967, 3.847, 8.804], [-1.987, 7.816, 8.854], [-3.845, 11.342, 10.208], [-0.023, 3.75, 10.174], [-3.896, 8.043, 10.307], [-3.849, 3.906, 10.327], [-2.046, 5.868, 10.902], [0.631, 5.735, 11.344], [0.289, 1.741, 11.412], [-5.526, 6.135, 11.728], [-4.808, 9.747, 12.681], [2.291, 5.189, 12.854], [-2.72, 7.374, 13.16], [-0.126, 3.743, 13.316], [-3.564, 3.89, 13.604], [-6.895, 7.908, 13.921], [-4.687, 7.296, 14.511], [-1.51, 5.907, 14.77], [-2.646, 9.176, 15.517], [2.208, 4.708, 15.681], [-0.342, 7.064, 16.62], [-6.046, 8.948, 16.562], [-1.077, 3.988, 16.913], [-3.5, 6.166, 16.94], [-4.151, 10.869, 18.744], [0.906, 5.8, 19.144], [-1.711, 8.327, 19.097], [0.412, 2.449, 19.908], [-2.393, 5.211, 20.132], [-4.885, 7.703, 20.101], [2.284, 4.427, 22.224], [-0.408, 7.151, 22.226], [-2.97, 9.645, 22.249]]}}], "notes_on_the_results": {"notes": ["at electron barriers under 0.11 eV the Fermi level is inside r²SCAN's own conduction band, whose electrons may hold the barrier up", "in all of its cells the two crystals have mixed, so the interface isn't abrupt: the barrier there is that of the mixed layer found, and not of the contact's own crystal and face, and the interface energy includes the heat of that reaction, as far as this thin cell and short search let it go"]}, "run_times": ["structure search with the learned potential PET-MAD, 2 runs (109 to 144 atoms): 384 to 477 s each on 16 vCPUs (AMD EPYC, Intel Xeon).", "r²SCAN relaxation in our DFT code, 2 runs (109 to 144 atoms): 117 to 137 s each on 16 vCPUs (AMD EPYC).", "r²SCAN single point in our DFT code (144 atoms): 281 s on 16 vCPUs (AMD EPYC).", "r²SCAN single point in our DFT code (109 atoms): 186 s on 16 vCPUs (AMD EPYC)."]}